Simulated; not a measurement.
{"formula": "Ca4NiAg", "space_group": "C2/c", "property": "electric field gradients and quadrupole couplings", "method": {"name": "r²SCAN", "program": "our DFT code", "known_error": "In our tests on 74 crystals, none a known magnet or with a U, 83 quadrupole couplings lay typically 10% from the measured ones, but small ones can be far off, and in four salts with nearly degenerate d orbitals Fe's Mössbauer splittings were mostly 1.6 to 3 times too large."}, "notes": ["The gradients are for atoms at rest. Vzz is the tensor's principal value of largest size. A coupling is the size of eQVzz/h, for the isotope's tabulated quadrupole moment Q (Stone, IAEA, INDC(NDS)-0833, 2021). A site's number counts its element's sites in the structure's order.", "The gradient at Ni is less sure than the known error says. In our repeats of gradients over 0.3 × 10²¹ V/m² that passed our other checks, our DFT code's and VASP's sizes differed by over a quarter at 17 of 48 sites of Ni and 12 of 44 of Ir, against 4% of all others.", "The gradients are those of the magnetic state, whose order, uneven filling of the orbitals or slight distortion can give a site a gradient or an asymmetry that the structure's symmetry forbids. Where it makes a site's atoms differ, the largest is given. An NQR line leaves out the hyperfine field of that order, which would split it."], "caution": "Some of these results are doubtful; see the notes after them.", "structure": {"cell": {"a": 9.338, "b": 13.731, "c": 6.519, "beta": 122.59}, "sites": [["Ca", "8f", 0.12, 0.1749, 0.0929], ["Ca", "8f", 0.2093, 0.4394, 0.2829], ["Ni", "4e", 0, 0.0016, 0.25], ["Ag", "4e", 0, 0.6351, 0.25]], "relaxed_in": "r²SCAN", "starting_structure": "a calculated one from the Alexandria database"}, "values": {"sites": {"Ca1": {"Vzz_1e21_V_per_m2": -1.19, "asymmetry": 0.38, "Vzz_axis": "towards a neighbouring Ni", "isotope": "43Ca", "quadrupole_coupling_size_MHz": 1.17, "highest_NQR_line_MHz": 0.248}, "Ca2": {"Vzz_1e21_V_per_m2": -1.9, "asymmetry": 0.94, "Vzz_axis": "towards a neighbouring Ni", "isotope": "43Ca", "quadrupole_coupling_size_MHz": 1.87, "highest_NQR_line_MHz": 0.363}, "Ni": {"Vzz_1e21_V_per_m2": 1.3, "asymmetry": 0.18, "isotope": "61Ni", "quadrupole_coupling_size_MHz": 5.11, "highest_NQR_line_MHz": 2.57}, "Ag": {"Vzz_1e21_V_per_m2": 2.41, "asymmetry": 0.74}}}, "ground_state": {"method": "r²SCAN", "program": "our DFT code", "energy_above_hull_meV_per_atom": 61, "magnetic_order": "antiferromagnetic", "kind_of_order_is_decided_in_this_method": false}, "notes_on_the_results": {"notes": ["At Ni and Ag, a coarser mesh of k-points may change the gradient by up to a quarter, or by 0.04 × 10²¹ V/m² where it is small.", "Where the asymmetry is near 1, Vzz's sign and axis say little.", "The remaining notes are on the crystal's structure and ground state.", "The magnetic order is undecided, since the lowest states are too close to rank with confidence. DFT often gives a metal weak moments that the real one lacks, so this one's may not be real."]}, "run_times": {"this_property": ["Our DFT code, r²SCAN single point with electric field gradients, 2 runs (24 atoms, spin-polarised): 2.4 min (144 k-points) and 3.6 min (280 k-points) on 16 vCPUs (AMD EPYC)."]}}